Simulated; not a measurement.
{"step": "SiCl3N(CH3)2* → N(CH3)2* + SiCl3*", "face": "tetragonal MoSi₂(110)", "about": "Part of a network of reactions for the thermal atomic layer deposition of MoSi2 on itself. The slab was cut from the crystal at rev-vdW-DF2's lattice (a = 3.215, c = 7.867 Å), and is 6.8 Å thick, with its lowest 50% of atoms held and Mo and Si outermost. In rev-vdW-DF2 its surface energy is 8% above that of the lowest face that was tried, (112), at chemical potentials midway between those of the film's equilibria with its two neighbouring solids. In rev-vdW-DF2's tests of this slab with Cl, CO and an adatom, a finer k-mesh than the energies' moved an energy of adsorption by up to 0.005 eV (0.2%), a wider cell (where the site was the same) by 0.007 eV (0.3%), and more held layers by 0.04 eV (2.1%), where the percentages are of those energies' mean size. The film is taken to be this form of the crystal, though it may grow in another, or be amorphous.", "method": "Plane-wave PAW DFT in our DFT code. rev-vdW-DF2 made the structures and vibrations, from starts that learned potentials proposed, and r²SCAN+rVV10, optB88-vdW and RPBE are single points on those structures. optB88-vdW is close kin to rev-vdW-DF2, so their agreement shows little, and RPBE has no dispersion, so it binds large fragments too weakly. A star marks what is adsorbed. Each fragment is alone in its cell on a clean face, where a film that grows is crowded and rough. Energies are electronic, with no zero-point energy unless they say so. The slab is Mo28Si56, with its lowest 42 atoms held, in a cell of 1.25 nm² by 25 Å, with a dipole correction. Its k-mesh is 2×2 shifted for structures and 3×3 for energies, which are extrapolated from a Gaussian smearing of 0.2 eV. Each energy had a search for lower electronic states. rev-vdW-DF2's also tested for a magnet, and the other methods have spin only where it found one. Wavenumbers are with the slab held still, so by the reduced mass the stretch of a bond to one of its atoms is too low, by up to about half where that atom is much the lighter. Reactants and products are each at their lowest found, and apart, from runs that aren't among those timed here. For a metal complex that any cycle doses, a whole silane, H2, O2, O3 and N2O, that is only among the forms in which it lands from the gas. Free molecules and solids were relaxed in rev-vdW-DF2 too, in cells and meshes of their own, and each method has one cutoff for them and the slab. Atoms count as bonded within 1.22 times the sum of their covalent radii plus 0.1 Å, and hollows of different stacking aren't told apart.", "search": "The learned potential PET-MAD began 36 scans and 80 guesses with the bonds half made, and refined the lowest, which it also tried at 24 other places. Another learned potential climbed from 32 copies of the lowest tops. DFT tried 2 of the lowest paths, and a lower one may exist. Moves between sites and conformers are taken to be faster than the step. One calculator jumped between all these structures, which is the likely cause of any warning on its trajectory's energy.", "known_errors": ["Against 15 barriers of small molecules on Ru, Rh, Ir and NiAl, derived from measurements (three are those of functionals that match molecular beams, one of them RPBE), the mean absolute error was 0.41 eV (46% of the mean size) in rev-vdW-DF2, 0.50 (55%) in r²SCAN+rVV10, 0.35 (39%) in optB88-vdW and 0.16 (18%) in RPBE. On average rev-vdW-DF2 put the 7 from the gas 0.56 eV (77%) too low, the 5 splittings on the surface 0.29 eV (31%) too low and the 3 recombinations 0.28 eV (22%) too high. In rev-vdW-DF2, 29 differences between them of over 0.2 eV (0.87 on average) were 58% off, and 86% had the right sign. So rev-vdW-DF2 missed our pass mark (0.2 eV and 25%, with differences under 50% off and 85% right in sign). RPBE met it. Trends between faces are barely tested. No measured case had a halogen, a precursor or a large ligand, or was on Mo or a silicide.", "A random 162 steps were searched again on PET-MAD alone, about three times as hard and from another seed. In rev-vdW-DF2 its top was over 0.1 eV lower (about 14% of a typical barrier) in 24, and that much higher in 11. Only 10 of the lower ones were converged saddles that lead to the products, and those were at most 0.5 eV lower.", "As a test of the program alone, VASP made r²SCAN+rVV10 single points on the same structures for 1099 steps of smaller fragments without spin. Its barriers differed from our DFT code's by a mean 0.004 eV (0.6% of their mean size), and by at most 0.03."], "outcome": "On the lowest proposed path DFT couldn't converge this step's saddle, so the barrier is only an estimate, which may be too high or too low. The top is no stationary point: DFT relaxed it with its reacting coordinates held where PET-MAD's path was highest, and with springs on any other bond within the adsorbate that was about to part. ", "reaction_energy_eV": {"rev-vdW-DF2": -0.12, "r²SCAN+rVV10": -0.04, "optB88-vdW": -0.07, "RPBE": -0.34, "range": "0.30 eV, 211% of their mean size (0.08 eV without RPBE)", "signs": "agree"}, "in_rev-vdW-DF2": {"apart": {"SiCl3N(CH3)2*": "N to 1 Mo; Si to 1 Si; Cl to 1 Mo (×2)", "N(CH3)2*": "N to 1 Mo", "SiCl3*": "Cl to 1 Mo (×2); Si to 1 Mo and 1 Si"}, "at_the_top": {"bonds_to_the_slab_Å": {"N5–Mo(s)": [2.13], "Si10–Si(s)": [2.34], "Cl11–Mo(s)": [2.71], "Cl12–Mo(s)": [2.68]}, "own_bonds_Å": {"C1–N5": 1.46, "N5–C6": 1.46, "Si10–Cl11": 2.2, "Si10–Cl12": 2.19, "Si10–Cl13": 2.09}, "bader_charge_e": -0.98, "bader_charges_e": {"C1": 0.31, "N5": -1.05, "C6": 0.31, "Si10": 1.52, "Cl11": -0.7, "Cl12": -0.7, "Cl13": -0.72}, "work_function_eV": {"clean": 4.45, "with_it": 4.33}, "d_band_centre_of_the_bonded_atoms_when_clean_eV": -0.11, "largest_move_of_a_slab_atom_Å": 0.16, "wavenumbers_cm-1": "178i 32i 37 55 60 77 103 122 135 138 162 166 175 214 263 302 308 366 387 501 508 906 1000 1032 1074 1106 1178 1368 1385 1396 1411 1422 1438 2846 2872 2942 2944 2957 2987", "structure_Å": "C1 0.00 0.00 2.78; H2 0.69 0.68 3.31; H3 -0.60 -0.54 3.53; H4 -0.70 0.62 2.20; N5 0.72 -0.96 1.94; C6 1.81 -1.50 2.76; H7 1.40 -1.90 3.70; H8 2.55 -0.72 3.03; H9 2.34 -2.32 2.26; Si10 -1.76 -3.91 2.38; Cl11 -3.93 -3.61 2.62; Cl12 -1.29 -6.04 2.57; Cl13 -1.03 -3.18 4.20; Mo(s) 0.16 -1.69 0.03; Si(s) -1.55 -3.64 0.06; Mo(s) -4.19 -3.27 -0.05; Mo(s) -0.78 -6.24 -0.06"}}, "notes": ["In RPBE the reactant lies above the free molecule at this structure, so that method's rates here mean little."], "run_times": ["a search for a fragment's poses with the learned potential PET-MAD (97 atoms): 531 s on 16 vCPUs (AMD EPYC).", "a search for a step's saddles with the learned potential PET-MAD (97 atoms): 2,947 s on 16 vCPUs (Intel Xeon).", "rev-vdW-DF2 search for a saddle and its ends in our DFT code, with the learned potential PET-MAD choosing the steps (97 atoms): 5,492 s on 16 vCPUs (Intel Xeon).", "rev-vdW-DF2 relaxation of a slab in our DFT code (84 atoms): 23 s on 16 vCPUs (AMD EPYC).", "rev-vdW-DF2 single point on a slab in our DFT code, with a search for lower electronic states, 3 runs (84 to 97 atoms): 23 to 547 s each on 16 vCPUs (AMD EPYC, Intel Xeon).", "r²SCAN+rVV10 single point on a slab in our DFT code, with a search for lower electronic states, 2 runs (84 to 97 atoms): 89 to 231 s each on 16 vCPUs (AMD EPYC, Intel Xeon).", "optB88-vdW single point on a slab in our DFT code, with a search for lower electronic states, 2 runs (84 to 97 atoms): 34 to 100 s each on 16 vCPUs (AMD EPYC, Intel Xeon).", "RPBE single point on a slab in our DFT code, with a search for lower electronic states, 2 runs (84 to 97 atoms): 37 to 93 s each on 16 vCPUs (AMD EPYC, Intel Xeon).", "searches for saddles and their ends with a learned potential, and not DFT (97 atoms): 24 s on one shared H100.", "rev-vdW-DF2 force constants of an adsorbate by finite differences in our DFT code, 3 runs (97 atoms): 307 to 1,122 s each on 16 vCPUs (AMD EPYC, Intel Xeon)."]}